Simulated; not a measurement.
{"formula": "UTc2Cu", "space_group": "P4/mmm", "property": "orbital make-up of the electronic states", "method": {"name": "r²SCAN, with Löwdin's projections of the states", "program": "our DFT code", "known_error": "In our tests on 61 crystals, our DFT code and VASP agreed within 0.05 eV on a centre and 1 point on a share nine times in ten, but another choice of orbitals often changes a share by 10 to 60% of itself, and typically moves a centre by 0.1 eV, or by 0.3 for an early metal's d and 0.7 for a metal's p."}, "notes": ["Our DFT code projects the states on free atoms' orbitals, made orthogonal by Löwdin's method, and our own script averages over energy, so counts and shares are approximate.", "A shell's centre is the mean energy of the middle 80% of its filled states, over all its element's atoms, and its marks are the means around their 10% and 90% points. Its count includes its share of the bonds, so a formally empty shell has one too.", "Energies are from the Fermi level, and states are counted down to −12 eV, or −17 for U 6d. A shell may have gaps between its marks, so its centre is a mean and needn't be a level. Weight in a distant band can pull a mark far out, and the centre too.", "In reality the 5f states of U are much changed by spin–orbit coupling and by correlation, which are left out, so their figures are only a rough guide.", "Densities of states are of both spins, and are converged to about 5%, except beside narrow peaks and in dips. Those at the Fermi level are averaged over about 0.1 eV, so beside a steep edge they take in its tail.", "The rest of the states lies in shells that aren't named, such as most elements' outer s, or in no orbital, as between the atoms. Most metals' empty p shells aren't projected on, so their neighbours' counts and shares take in part of that weight.", "The d shell of U is wide enough to take in part of the neighbours' states, so its weight in the filled states and at the Fermi level can be too high.", "The remaining notes are on the crystal's structure and ground state.", "DFT can miss strong correlation in the 5f bands of uranium, so the real states at the Fermi level may be quite different."], "values": {"filled_shells": {"U 6d": {"electrons_per_atom": 3.4, "centre_eV": -3.11, "lower_mark_eV": -5.1, "upper_mark_eV": -0.9}, "U 5f": {"electrons_per_atom": 2.9, "centre_eV": -1.36, "lower_mark_eV": -3.4, "upper_mark_eV": -0.3}, "Tc 4d": {"electrons_per_atom": 6.0, "centre_eV": -2.31, "lower_mark_eV": -4.5, "upper_mark_eV": -0.7}, "Cu 3d": {"electrons_per_atom": 9.6, "centre_eV": -3.4, "lower_mark_eV": -4.3, "upper_mark_eV": -1.9}}, "states_at_the_fermi_level_per_eV_per_atom": 0.79, "mean_states_per_eV_per_atom_in_ranges_from_the_fermi_level": {"−1.5 to 0 eV": 1.22, "−0.3 to 0 eV": 0.84, "0 to 0.3 eV": 0.78, "0 to 1.5 eV": 1.46}, "shares_at_the_fermi_level_percent": {"Tc 4d": 40, "U 5f": 31, "U 6d": 12, "Cu 3d": 5, "the rest": 12}, "states_at_the_fermi_level_per_eV_per_atom_of_its_element": {"U 6d": 0.37, "U 5f": 0.99, "Tc 4d": 0.63, "Cu 3d": 0.17}}, "structure": {"cell": {"a": 4.144, "c": 3.589}, "sites": [["U", "1a", 0, 0, 0], ["Tc", "2e", 0, 0.5, 0.5], ["Cu", "1c", 0.5, 0.5, 0]], "relaxed_in": "r²SCAN", "starting_structure": "a calculated one from the Open Quantum Materials Database"}, "ground_state": {"method": "r²SCAN", "program": "our DFT code", "energy_above_hull_meV_per_atom": 9, "magnetic_order": "none"}, "notes_on_the_results": {"notes": ["Within 1.5 eV of the Fermi level the density of states, per eV and atom and averaged over about 0.1 eV, is highest (3.31) at +1.35 eV. Within 1.5 eV of the Fermi level it is lowest (0.77) at −0.40 eV."]}, "run_times": {"this_property": ["Our DFT code, r²SCAN single point with density of states (4 atoms, 810 k-points, 4,608-point k-mesh for the density of states): 18 s on 4 vCPUs (AMD EPYC)."]}}